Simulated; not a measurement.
{"title": "Selective deposition: binding and first reactions of HBpin [pinacolborane] on amorphous Si₃N₄ with 4.3 NH₂ and 4.3 NH per nm²", "notation": "A star marks what is bound to the surface. pin is pinacolato.", "series": [{"series": "Selective deposition: HBpin [pinacolborane] on each surface", "what_changes": "the surface"}, {"series": "Selective deposition: each inhibitor on amorphous Si₃N₄ with 4.3 NH₂ and 4.3 NH per nm²", "what_changes": "the inhibitor"}], "method": {"slab": "The slab was cut from a glass that learned NEP potentials quenched from the melt, and that r²SCAN+rVV10 relaxed to zero stress. Its lower part is held, and the cut bonds there are capped with H. The learned PET-MAD-S 1.6 annealed both the glass and the slab's top, and r²SCAN+rVV10 then chose among several forms. For this record DFT relaxed all but the 39 held atoms of the slab's 105 (Si₃₁N₄₆H₂₈), in a periodic cell of 10.73 by 10.87 Å at 87° (1.16 nm²) that is 30 Å high.", "dft": "Plane-wave PAW DFT, with a cutoff of 540 eV (around which the plane waves fade out), the Γ point alone, Gaussian smearing of 0.01 eV and a dipole correction. Each gas is one molecule in a box, at the same cutoff. Structures were converged on r²SCAN+rVV10's own forces, to 0.03 eV/Å unless a doubt says otherwise, by our optimiser, in which a learned potential only chooses the next point. Each energy is then a single point with a search for lower electronic states, magnetic ones included. The values in HSE06-D3(BJ), optB88-vdW, rev-vdW-DF2 and ωB97M-V are such single points on r²SCAN+rVV10's structures, and not those methods' own minima or saddles.", "search_for_poses": "Poses of the whole molecule were proposed by the learned potential PET-MAD-S 1.6.0 and another learned potential, from 240 starts and by brief heating. DFT relaxed 6 of the lowest. The bound state is the lowest that stayed whole, of those and of the reactions' own starts, and a lower one may exist.", "search_for_reactions": "The sorts of reaction were chosen by rule, from the molecule's groups and the face's sites. Each was searched with the potential PET-MAD (PET-MAD-S 1.6, learned from r²SCAN without spin), with D3(BJ) added, from many docked starts at a few sites of each kind and from the lowest poses, by climbing from half-made bonds and by driving them. A second search with a learned potential proposed further paths. DFT followed the likeliest paths of the likeliest sorts, going by their tops and by how firmly their products are held. A product is its own path's, and a lower one may lie at another site. A saddle has a negative curvature in DFT, and was followed down on both sides. No barrier was searched for between the gas, the bound state and a path's own start, unless its outcome or doubts say so. A lower path, or another reaction altogether, may exist.", "warnings": "The optimiser's points go through the program's interface for dynamics, which can warn of a trajectory's energy whenever the search jumps to an unrelated structure. A real change of electronic state at a given structure shows against its single point, and is then listed as a doubt.", "states": "All of these are r²SCAN+rVV10's, unless a key names another method. An atom's number is its place in the cell, and a bonded neighbour is any atom within about 1.3 times the sum of the covalent radii, which at a saddle can be a mere contact. Energies count from the surface before the step, with any arriving gas far away. An imaginary wavenumber is from DFT's curvature along a direction that the optimiser's model gave, so its size is a lower limit. A slab's gap and edges are those of the whole thin slab at its k-points, surface states and underside included, so they aren't the material's own. Where a molecule has no bound empty level, its LUMO is a state of its box. The dipole is the whole cell's, and is positive where its positive end is on top. Lists of vibrations hold the other atoms still, and so can give a smaller imaginary one. Positions are those of the molecule and the atoms that hold it, with the vacuum along +z."}, "known_errors": ["This method's transition states missed our check against measurements: r²SCAN+rVV10 put 18 of 19, mostly of small molecules on silicon and metals, lower against the gas than experiments do, and was off by 0.38 eV on average (76% of their mean size, or 3.7 decades in a rate at 250 °C), and rev-vdW-DF2 by 0.30 eV (59%). A second check judged r²SCAN+rVV10's mean errors by pass marks that we fixed beforehand. Its measurements are mostly of small molecules, and its desorptions mostly of weakly bound ones, near 200 K. The 55 free-energy barriers to desorption from metals were 22% off, mostly too high, which passes, but is no better than guessing one value for all (rev-vdW-DF2 was 30% off, mostly too low, and misses). Without Au and Ag r²SCAN+rVV10's error is 32%, which would miss. The 31 on bare oxides and graphite were 18% off, which passes (rev-vdW-DF2 was 29% off, and misses). The 20 prefactors of desorption were 1.5 decades off, mostly too high, which only just passes, but is no better than guessing one value for all. The 16 free-energy barriers to a first reaction on metals were 26% off, mostly too low, which misses (rev-vdW-DF2 was 26% off, mostly too low, and misses). The 14 free-energy barriers to a layer's decomposition on metals were 51% off, mostly too high, which misses, and is no better than guessing one value for all (rev-vdW-DF2 was 50% off, and misses). The worst was four times too high, in a perfect layer that left its fragments no free site, and 3 more layers gave no value. The 10 chances that a precursor reacts at a collision were 4.2 decades off, too high in 8, which misses, and is no better than guessing one value for all (rev-vdW-DF2 was 4.0 decades off, too high in 8, and misses). About half of those references are our estimates from the dose that saturates a face, whereas the calculation is for its best site. The 12 chances that H₂ or CH₄ reacts at a collision with a metal were 1.6 decades off, too high in 12, which passes (rev-vdW-DF2 was 1.0 decades off, too high in 10, and passes). The 43 full layers' densities were 27% off, which misses. On metals the outcome was right for 42 of 43 molecules that react on heating, and 18 of 27 that leave whole, which misses. Another 5 of its slowest cases hadn't ended. No rate was checked for a precursor of Mo, Ru or Hf, on a native oxide, or for any precursor on a layer.", "In r²SCAN+rVV10, 39 bound states moved by 0.02 eV on average (1% of the binding), and by 0.2 eV at most. The tops of 34 fastest reactions moved by 0.11 eV (11% of the barrier): four were lower by 0.1 to 0.5 eV, and three were higher, the worst by 0.8 and 1.2 eV. Once a slower reaction's top fell by 0.5 eV, which made it the fastest. Both searches share their potentials and their rules for sites, so they can miss the same path.", "Outside the rates, energies are electronic ones, extrapolated to no smearing, with no zero-point, thermal or entropy terms and no spin–orbit coupling. They hold for this slab and coverage, and the slab's size wasn't varied for this case.", "The face is one ideal slab, without steps, defects or impurities other than any that its description names, and it carries one such molecule in each cell.", "These are calculated steps on ideal slabs, and no forecast of whether or where a film grows, even where the methods agree. A rule that we built on such steps called 22 of 50 published cases of selective deposition rightly (44%), where always saying “no selectivity” gets 25.", "The Si₃N₄ slab isn't in its lowest form. The values here count from the slab as it was prepared, unless they say otherwise."], "doubts": ["This is one patch of 1.2 nm² of one glass, whose sites differ from each other and from other patches'. Its top has tetrahedra that share an edge, which may be unusually reactive."], "binding": {"value": {"quantity": "adsorption energy, which is negative where it binds. With its sign turned it's the barrier to desorption, if none lies in the way of adsorption", "eV": {"r²SCAN+rVV10": -0.94, "HSE06-D3(BJ)": -1.01, "optB88-vdW": -1.0, "rev-vdW-DF2": -0.85, "ωB97M-V": -0.99}, "agreement": "The slab's 5 methods with dispersion agree on the sign, and span 0.16 eV, or 17% of r²SCAN+rVV10's value."}, "relaxed_poses_above_the_lowest_in_r²SCAN+rVV10_eV": "0.00, 0.00, 0.01, 0.27, 0.28, 0.36. These are the relaxations' own energies, before any search for a lower magnetic state.", "held_by": "1 bond between its B and the face's N and 1 hydrogen bond between its O and the face's H", "shortest_distances_Å": {"its B to the face's N": 1.66, "its O to the face's H": 2.18}, "its_most_stretched_bond": "B–O, by 7%", "states": {"the surface alone": {"bonded_neighbours_Å": {"Si63": "N97 1.72, N66 1.75, N53 1.77, N45 1.77", "N97": "H98 1.01, H99 1.01, Si63 1.72"}, "bader_charges_e": {"Si63": 3.2, "N97": -1.57}, "gap_eV": {"r²SCAN+rVV10": 3.77, "HSE06-D3(BJ)": 4.4}, "band_edges_from_the_vacuum_eV": {"r²SCAN+rVV10": {"highest_filled": -4.53, "lowest_empty": -0.76}, "HSE06-D3(BJ)": {"highest_filled": -5.15, "lowest_empty": -0.75}}, "dipole_e_Å": 0.48}, "the free molecule": {"bonded_neighbours_Å": {"B106": "H107 1.19, O115 1.36, O108 1.36", "O108": "B106 1.36, C109 1.46"}, "bader_charges_e": {"B106": 2.23, "O108": -1.34}, "homo_lumo_gap_eV": {"r²SCAN+rVV10": 6.58, "HSE06-D3(BJ)": 7.04}}, "the bound molecule": {"bonded_neighbours_Å": {"Si63": "N66 1.72, N53 1.73, N45 1.74, N97 1.82", "N97": "H99 1.02, H98 1.02, B106 1.66, Si63 1.82", "B106": "H107 1.22, O108 1.45, O115 1.46, N97 1.66", "O108": "C109 1.43, B106 1.45"}, "bader_charges_e": {"Si63": 3.19, "N97": -1.58, "B106": 2.25, "O108": -1.34, "sum over the atoms from the gas": -0.07}, "gap_eV": {"r²SCAN+rVV10": 3.97, "HSE06-D3(BJ)": 4.69}, "dipole_e_Å": 0.25}}, "vibrations": {"method": "r²SCAN+rVV10, harmonic, with imaginary wavenumbers written as negative", "moving_atoms": "C6H16BNO2", "zero_point_energy_less_the_reactants_eV": 0.07, "wavenumbers_per_cm": [3472, 3396, 3310, 3121, 3111, 3103, 3099, 3096, 3092, 3089, 3088, 3025, 3022, 3018, 3013, 2408, 1551, 1512, 1498, 1496, 1492, 1478, 1472, 1471, 1465, 1399, 1389, 1373, 1371, 1282, 1243, 1239, 1218, 1212, 1181, 1170, 1150, 1108, 1095, 1035, 1024, 1007, 996, 975, 953, 931, 920, 909, 857, 834, 763, 735, 712, 665, 651, 605, 573, 518, 490, 420, 397, 370, 363, 337, 326, 316, 301, 276, 248, 230, 214, 162, 124, 105, 81, 41, 34, 22]}, "positions_Å": "N45 2.30 5.35 11.26; N53 -0.21 4.12 11.85; Si63 1.46 4.23 12.30; N66 2.23 2.71 12.54; N97 1.54 5.01 13.94; H98 1.18 5.96 13.86; H99 0.94 4.51 14.59; B106 3.01 5.16 14.70; H107 3.82 5.43 13.82; O108 2.88 6.22 15.68; C109 2.80 5.61 16.98; C110 3.39 6.57 17.99; C111 1.34 5.34 17.33; C112 3.61 4.29 16.77; C113 3.25 3.16 17.71; C114 5.12 4.54 16.82; O115 3.25 3.92 15.43; H116 3.48 6.10 18.98; H117 2.75 7.45 18.09; H118 4.38 6.92 17.68; H119 0.76 6.25 17.18; H120 0.91 4.55 16.70; H121 1.22 5.03 18.37; H122 3.45 3.43 18.75; H123 2.19 2.89 17.63; H124 3.84 2.28 17.47; H125 5.39 5.36 16.15; H126 5.46 4.79 17.83; H127 5.64 3.63 16.50"}, "reactions": [{"sort": "exchange of its H with the face's N–H", "equation": "N–H* + HBpin → N–B(pin)* + H₂", "reacting_bonds": {"where_the_path's_search_began": "at an NH₂ bonded to one Si, with the proton of a neighbour, an NH₂ bonded to one Si", "bonds_to_form": ["H104–H107", "B106–N97"], "bonds_to_break": ["N103–H104", "B106–H107"], "pairs_that_the_search_drew_together": ["H99–N103"], "bonds_free_to_break_or_stay": ["N97–H99"]}, "outcome": "One saddle was found on the path. At the path's start a proton had already moved. Driven back in DFT, that crossed a saddle at about -0.14 eV in r²SCAN+rVV10, which isn't clearly above the rest of the path. The product has a lower form, which a learned potential found and DFT relaxed, and the way to it wasn't calculated.", "values": [{"quantity": "barrier, from the bound molecule to the highest saddle", "eV": {"r²SCAN+rVV10": 0.99, "HSE06-D3(BJ)": 1.04, "optB88-vdW": 1.04, "rev-vdW-DF2": 1.01, "ωB97M-V": 1.24}, "agreement": "The slab's 5 methods with dispersion span 0.25 eV, or 25% of r²SCAN+rVV10's value."}, {"quantity": "energy of the highest saddle, from the reactants apart", "eV": {"r²SCAN+rVV10": 0.06, "HSE06-D3(BJ)": 0.02, "optB88-vdW": 0.04, "rev-vdW-DF2": 0.17, "ωB97M-V": 0.25}, "agreement": "The slab's 5 methods with dispersion agree on the sign, and span 0.23 eV, about a value near zero."}, {"quantity": "reaction energy with all the products on the surface, from the reactants apart", "eV": {"r²SCAN+rVV10": -1.19, "HSE06-D3(BJ)": -1.23, "optB88-vdW": -1.33, "rev-vdW-DF2": -1.12, "ωB97M-V": -1.24}, "agreement": "The slab's 5 methods with dispersion agree on the sign, and span 0.21 eV, or 18% of r²SCAN+rVV10's value."}, {"quantity": "reaction energy with the by-product in the gas, from the reactants apart", "eV": {"r²SCAN+rVV10": -1.13, "HSE06-D3(BJ)": -1.15, "optB88-vdW": -1.24, "rev-vdW-DF2": -1.05, "ωB97M-V": -1.16}, "agreement": "The slab's 5 methods with dispersion agree on the sign, and span 0.19 eV, or 17% of r²SCAN+rVV10's value."}, {"quantity": "the same, with the product in its settled form", "eV": {"r²SCAN+rVV10": -1.23, "HSE06-D3(BJ)": -1.24, "optB88-vdW": -1.33, "rev-vdW-DF2": -1.16, "ωB97M-V": -1.26}, "agreement": "The slab's 5 methods with dispersion agree on the sign, and span 0.17 eV, or 14% of r²SCAN+rVV10's value."}, {"quantity": "desorption energy of the by-product, which includes the surface's relaxation afterwards, with no barrier searched for", "eV": {"r²SCAN+rVV10": 0.06, "HSE06-D3(BJ)": 0.08, "optB88-vdW": 0.09, "rev-vdW-DF2": 0.07, "ωB97M-V": 0.07}, "agreement": "The slab's 5 methods with dispersion agree on the sign, and span 0.03 eV, about a value near zero."}], "states": [{"state": "the path's start", "is": "a minimum", "energy_eV": -0.04, "lengths_Å": {"H104–H107": 1.3, "B106–N97": 1.54, "N103–H104": 1.08, "B106–H107": 1.27, "H99–N103": 1.04, "N97–H99": 3.26}, "bonded_neighbours_Å": {"N97": "H98 1.01, B106 1.54, Si63 1.69", "H99": "N103 1.04", "N103": "H105 1.02, H99 1.04, H104 1.08, Si71 1.82", "H104": "N103 1.08", "B106": "H107 1.27, O115 1.46, O108 1.49, N97 1.54", "H107": "B106 1.27"}, "bader_charges_e": {"N97": -1.92, "H99": 0.48, "N103": -1.45, "H104": 0.47, "B106": 2.28, "H107": -0.65, "sum over the atoms from the gas": -0.02}, "gap_eV": {"r²SCAN+rVV10": 3.92, "HSE06-D3(BJ)": 4.77}, "dipole_e_Å": 0.0}, {"state": "the saddle", "is": "a saddle", "energy_eV": 0.06, "lengths_Å": {"H104–H107": 0.96, "B106–N97": 1.49, "N103–H104": 1.33, "B106–H107": 1.41, "H99–N103": 1.01, "N97–H99": 3.43}, "angles_deg": {"N103–H104–H107": 179, "B106–H107–H104": 127, "H107–B106–N97": 108, "H99–N97–B106": 88}, "imaginary_wavenumber_per_cm": 661, "bonded_neighbours_Å": {"N97": "H98 1.01, B106 1.49, Si63 1.71", "H99": "N103 1.01", "N103": "H99 1.01, H105 1.02, H104 1.33, Si71 1.78", "H104": "H107 0.96, N103 1.33", "B106": "H107 1.41, O115 1.43, O108 1.45, N97 1.49", "H107": "H104 0.96, B106 1.41"}, "bader_charges_e": {"N97": -1.93, "H99": 0.41, "N103": -1.45, "H104": 0.39, "B106": 2.3, "H107": -0.48}, "gap_eV": {"r²SCAN+rVV10": 3.96, "HSE06-D3(BJ)": 4.69}, "dipole_e_Å": 0.22}, {"state": "the path's end", "is": "a minimum", "energy_eV": -1.19, "lengths_Å": {"H104–H107": 0.74, "B106–N97": 1.4, "N103–H104": 3.71, "B106–H107": 4.15, "H99–N103": 1.01, "N97–H99": 4.2}, "bonded_neighbours_Å": {"N97": "H98 1.01, B106 1.40, Si63 1.74", "H99": "N103 1.01", "N103": "H105 1.01, H99 1.01, Si71 1.73", "H104": "H107 0.74", "B106": "O108 1.39, O115 1.39, N97 1.40", "H107": "H104 0.74"}, "bader_charges_e": {"N97": -1.96, "H99": 0.38, "N103": -1.53, "H104": 0.03, "B106": 2.37, "H107": -0.03}, "gap_eV": {"r²SCAN+rVV10": 3.85, "HSE06-D3(BJ)": 4.45}, "dipole_e_Å": 0.54}, {"state": "the surface after the step", "is": "a minimum", "lengths_Å": {"B106–N97": 1.4, "H99–N103": 1.01, "N97–H99": 4.22}, "bonded_neighbours_Å": {"N97": "H98 1.01, B106 1.40, Si63 1.74", "H99": "N103 1.01", "N103": "H105 1.01, H99 1.01, Si71 1.73", "B106": "O108 1.39, O115 1.39, N97 1.40"}, "bader_charges_e": {"N97": -1.96, "H99": 0.38, "N103": -1.53, "B106": 2.37}, "gap_eV": {"r²SCAN+rVV10": 3.8, "HSE06-D3(BJ)": 4.4}, "band_edges_from_the_vacuum_eV": {"r²SCAN+rVV10": {"highest_filled": -4.41, "lowest_empty": -0.61}, "HSE06-D3(BJ)": {"highest_filled": -5.04, "lowest_empty": -0.64}}, "dipole_e_Å": 0.55}, {"state": "the leaving gas", "is": "a molecule of H₂", "lengths_Å": {"H104–H107": 0.74}, "bonded_neighbours_Å": {"H104": "H107 0.74", "H107": "H104 0.74"}, "bader_charges_e": {"H104": 0.0, "H107": 0.0}, "homo_lumo_gap_eV": {"r²SCAN+rVV10": 10.91, "HSE06-D3(BJ)": 11.49}}, {"state": "the settled product", "bonded_neighbours_Å": {"N97": "H98 1.01, B106 1.40, Si63 1.74", "H99": "N103 1.01", "N103": "H99 1.01, H105 1.01, Si71 1.72", "B106": "O115 1.39, O108 1.39, N97 1.40"}, "bader_charges_e": {"N97": -1.96, "H99": 0.38, "N103": -1.54, "B106": 2.37}, "gap_eV": {"r²SCAN+rVV10": 3.78, "HSE06-D3(BJ)": 4.35}, "dipole_e_Å": 0.6}], "vibrations_at_its_top": {"method": "r²SCAN+rVV10, harmonic, with imaginary wavenumbers written as negative", "moving_atoms": "C6H17BN2O2", "zero_point_energy_less_the_reactants_eV": -0.07, "wavenumbers_per_cm": [3560, 3525, 3471, 3124, 3117, 3116, 3113, 3101, 3100, 3093, 3076, 3027, 3022, 3020, 3012, 2031, 1571, 1538, 1510, 1496, 1492, 1489, 1475, 1472, 1468, 1459, 1397, 1391, 1385, 1376, 1366, 1293, 1274, 1250, 1233, 1226, 1189, 1176, 1172, 1128, 1046, 1011, 996, 992, 962, 956, 926, 920, 903, 881, 862, 853, 761, 736, 717, 670, 606, 579, 548, 520, 494, 481, 428, 423, 387, 379, 370, 355, 311, 310, 288, 274, 260, 253, 241, 225, 175, 153, 111, 106, 60, 46, 30, -629]}, "positions_Å": {"the saddle": "Si63 1.43 4.24 12.43; Si71 1.28 1.36 13.16; N97 1.27 4.77 14.05; H98 0.65 5.56 14.19; H99 -0.19 1.81 14.96; N103 0.79 1.60 14.86; H104 1.48 2.61 15.38; H105 1.01 0.77 15.40; B106 2.19 4.61 15.22; H107 2.00 3.32 15.76; O108 3.63 4.59 15.04; C109 4.15 5.62 15.90; C110 5.55 5.24 16.36; C111 4.17 6.91 15.10; C112 3.09 5.68 17.04; C113 3.00 7.01 17.76; C114 3.25 4.55 18.05; O115 1.88 5.48 16.30; H116 5.92 5.95 17.10; H117 6.23 5.24 15.51; H118 5.56 4.24 16.79; H119 4.65 6.70 14.14; H120 3.15 7.23 14.87; H121 4.69 7.73 15.60; H122 3.96 7.26 18.24; H123 2.74 7.82 17.08; H124 2.24 6.96 18.54; H125 3.39 3.59 17.55; H126 4.11 4.73 18.71; H127 2.35 4.49 18.67", "the surface after the step": "Si63 1.43 4.26 12.39; Si71 1.27 1.41 13.24; N97 1.23 4.98 13.96; H98 0.26 5.11 14.22; H99 0.14 1.11 15.23; N103 0.75 1.81 14.83; H105 1.51 1.97 15.48; B106 2.12 5.25 15.01; O108 3.50 5.18 14.94; C109 3.98 5.86 16.14; C110 5.31 5.25 16.54; C111 4.11 7.34 15.81; C112 2.81 5.60 17.14; C113 2.66 6.64 18.23; C114 2.86 4.20 17.75; O115 1.67 5.65 16.26; H116 5.65 5.68 17.49; H117 6.07 5.47 15.79; H118 5.25 4.17 16.64; H119 4.68 7.47 14.89; H120 3.13 7.79 15.65; H121 4.61 7.89 16.61; H122 3.56 6.70 18.84; H123 2.45 7.63 17.80; H124 1.82 6.37 18.87; H125 3.03 3.44 16.98; H126 3.66 4.11 18.50; H127 1.91 3.99 18.23"}}], "rates": {"about": "Rates are by transition-state theory, from each named method's energies on r²SCAN+rVV10's structures, with a value for each temperature. The spread is the range of the methods' logarithms. rev-vdW-DF2 and optB88-vdW are close kin, so their agreement shows little. Gases are ideal, with their translation, rigid rotation, symmetry number and spin. Calculated vibrations are r²SCAN+rVV10's harmonic ones, of the whole molecule and of the surface's light atoms that it engages. A small imaginary one counts as real, and any under 50 cm⁻¹ is raised to that. Every site is taken to cover 0.2 nm², to match the calculated one, to ignore its neighbours and to trap each molecule that strikes it while it's empty. Desorption follows from that by detailed balance. “At once” marks a constant over kT/h, about 10¹³ s⁻¹, where this theory fails and no spread is given. A reaction's rate is how fast an unreacted site is converted for good, if that were its only reaction. A product can fall back until its by-product leaves, or until a further step uses it up, which is assumed to take a second. Only the time that a site spends unreacted is counted, so a rate can exceed that step's. The rate includes the wait for a molecule, so it can't exceed the collisions, and methods that all reach that limit may still differ on the barrier. Tunnelling, other conformers and a weakly bound molecule's free gliding are left out, so the spread isn't the whole error. These are single steps on an ideal face, and not rates of growth.", "celsius": [150, 250, 350, 450], "gas_pressure_Pa": 10, "log10_collisions_with_a_site_per_second": [4.4, 4.3, 4.3, 4.2], "the_whole_molecule": {"vibrations": "calculated", "entropy_of_adsorption_J_per_mol_K_at_250_C_and_1_bar": -196, "desorption": {"log10_prefactor_per_second_at_250_C": 18.3, "arrhenius_activation_energy_eV_at_250_C": {"r²SCAN+rVV10": 0.83, "rev-vdW-DF2": 0.74, "optB88-vdW": 0.89, "HSE06-D3(BJ)": 0.91, "ωB97M-V": 0.88}, "log10_rate_constant_per_second": {"r²SCAN+rVV10": [8.4, 10.3, 11.6, 12.5], "rev-vdW-DF2": [9.5, 11.2, 12.3, 13.1], "optB88-vdW": [7.7, 9.8, 11.1, 12.1], "HSE06-D3(BJ)": [7.5, 9.6, 11.0, 12.0], "ωB97M-V": [7.8, 9.9, 11.2, 12.2], "spread": [2.0, 1.6, 1.3, 1.1]}}, "log10_share_of_sites_taken_if_it_did_not_react": {"r²SCAN+rVV10": [-4.0, -6.0, -7.3, -8.3], "rev-vdW-DF2": [-5.1, -6.9, -8.0, -8.9], "optB88-vdW": [-3.4, -5.4, -6.8, -7.9], "HSE06-D3(BJ)": [-3.1, -5.3, -6.7, -7.7], "ωB97M-V": [-3.5, -5.5, -6.9, -7.9], "spread": [2.0, 1.6, 1.3, 1.2]}}, "reactions": [{"equation": "N–H* + HBpin → N–B(pin)* + H₂", "vibrations": "calculated", "over_its_transition_state_from_the_bound_molecule": {"log10_prefactor_per_second_at_250_C": 12.4, "arrhenius_activation_energy_eV_at_250_C": {"r²SCAN+rVV10": 0.86, "rev-vdW-DF2": 0.88, "optB88-vdW": 0.9, "HSE06-D3(BJ)": 0.9, "ωB97M-V": 1.11}, "log10_rate_constant_per_second": {"r²SCAN+rVV10": [2.1, 4.1, 5.4, 6.4], "rev-vdW-DF2": [1.9, 3.9, 5.3, 6.3], "optB88-vdW": [1.6, 3.7, 5.1, 6.1], "HSE06-D3(BJ)": [1.6, 3.7, 5.1, 6.1], "ωB97M-V": [-0.8, 1.7, 3.4, 4.7], "spread": [2.9, 2.4, 2.0, 1.7]}}, "log10_reverse_rate_constant_per_second": {"r²SCAN+rVV10": [-5.8, -3.0, -1.1, 0.2], "rev-vdW-DF2": [-6.3, -3.4, -1.4, -0.1], "optB88-vdW": [-7.3, -4.2, -2.2, -0.7], "HSE06-D3(BJ)": [-5.9, -3.1, -1.2, 0.1], "ωB97M-V": [-8.8, -5.4, -3.1, -1.5], "spread": [3.0, 2.4, 2.0, 1.7]}, "desorption_of_its_by_product": {"log10_prefactor_per_second_at_250_C": 12.3, "arrhenius_activation_energy_eV_at_250_C": {"optB88-vdW": 0.0}, "log10_rate_constant_per_second": {"r²SCAN+rVV10": [12.6, 12.6, 12.5, 12.5], "rev-vdW-DF2": [12.5, 12.5, 12.5, 12.4], "optB88-vdW": [12.2, 12.3, 12.3, 12.2], "HSE06-D3(BJ)": [12.4, 12.4, 12.4, 12.3], "ωB97M-V": [12.5, 12.5, 12.4, 12.4], "spread": [0.4, 0.3, 0.2, 0.3]}}, "log10_chance_that_a_colliding_molecule_reacts_before_it_leaves": {"r²SCAN+rVV10": [-6.3, -6.2, -6.2, -6.1], "rev-vdW-DF2": [-7.6, -7.3, -7.1, -6.9], "optB88-vdW": [-6.1, -6.1, -6.0, -6.0], "HSE06-D3(BJ)": [-5.9, -5.9, -5.9, -5.9], "ωB97M-V": [-8.6, -8.1, -7.8, -7.5], "spread": [2.7, 2.2, 1.9, 1.6]}, "log10_rate_per_site_per_second": {"r²SCAN+rVV10": [-1.9, -1.9, -1.9, -1.9], "rev-vdW-DF2": [-3.2, -3.0, -2.8, -2.6], "optB88-vdW": [-1.7, -1.8, -1.8, -1.8], "HSE06-D3(BJ)": [-1.5, -1.6, -1.6, -1.6], "ωB97M-V": [-4.3, -3.8, -3.5, -3.2], "spread": [2.8, 2.2, 1.9, 1.6]}}]}, "run_times": ["placing of the adsorbate's starts, by geometry alone: 4 s on 4 vCPUs (AMD EPYC).", "relaxations with a learned potential, and not DFT, 2 runs (127 atoms): 1 to 53 s each on one shared H100.", "anneals by molecular dynamics, and relaxations with a learned potential, and not DFT, 2 runs (125 to 127 atoms): 32 to 66 s each on one shared H100.", "search for poses with the learned potential PET-MAD-S 1.6.0 and D3 (127 atoms): 1,233 s on 16 vCPUs (Intel Xeon).", "r²SCAN+rVV10 relaxation, with the learned potential PET-MAD choosing the steps, 11 runs (105 to 127 atoms): 36 to 331 s each on 16 vCPUs (AMD EPYC, Intel Xeon).", "r²SCAN+rVV10 single point, with a search for lower electronic states, 9 runs (105 to 127 atoms): 37 to 116 s each on 16 vCPUs (AMD EPYC, Intel Xeon).", "r²SCAN+rVV10 relaxation of a molecule in the DFT code, with the learned potential PET-MAD choosing the steps, 2 runs (2 to 22 atoms): 32 to 40 s each on 8 vCPUs (AMD EPYC, Intel Xeon).", "r²SCAN+rVV10 single point of a molecule in the DFT code, with a search for lower electronic states, 2 runs (2 to 22 atoms): 33 to 56 s each on 8 vCPUs (AMD EPYC, Intel Xeon).", "search for the step's paths with the learned potential PET-MAD and D3(BJ) (127 atoms): 4,974 s on 16 vCPUs (AMD EPYC).", "first guesses at the step's saddles with the learned potential PET-MAD and D3(BJ) (127 atoms): 556 s on 16 vCPUs (AMD EPYC).", "searches for saddles and their ends with a learned potential, and not DFT, 3 runs (127 atoms): 36 to 267 s each on one shared H100.", "turning groups about their bonds, with no energies: 2 s on 4 vCPUs (Intel Xeon).", "checks of the proposed structures with the learned potential PET-MAD and D3(BJ) (127 atoms): 632 s on 8 vCPUs (AMD EPYC).", "r²SCAN+rVV10 search for saddles and their ends in the DFT code, with the learned potential PET-MAD choosing the steps (127 atoms): 327 s on 32 vCPUs (AMD EPYC).", "rev-vdW-DF2 single point, with a search for lower electronic states, 3 runs (105 to 127 atoms): 24 to 66 s each on 16 vCPUs (AMD EPYC, Intel Xeon).", "optB88-vdW single point, with a search for lower electronic states, 3 runs (105 to 127 atoms): 25 to 102 s each on 16 vCPUs (AMD EPYC, Intel Xeon).", "HSE06-D3(BJ) single point, with a search for lower electronic states, 2 runs (125 to 127 atoms): 226 to 335 s each on 16 vCPUs (Intel Xeon).", "ωB97M-V single point, with a search for lower electronic states, 2 runs (125 to 127 atoms): 1,397 to 1,517 s each on 16 vCPUs (Intel Xeon).", "rev-vdW-DF2 single point of a molecule in the DFT code, with a search for lower electronic states, 2 runs (2 to 22 atoms): 24 to 32 s each on 8 vCPUs (AMD EPYC, Intel Xeon).", "optB88-vdW single point of a molecule in the DFT code, with a search for lower electronic states, 2 runs (2 to 22 atoms): 23 to 29 s each on 8 vCPUs (AMD EPYC, Intel Xeon).", "HSE06-D3(BJ) single point of a molecule in the DFT code, with a search for lower electronic states (22 atoms): 18 s on one H200.", "ωB97M-V single point of a molecule in the DFT code, with a search for lower electronic states (22 atoms): 22 s on one H200.", "HSE06-D3(BJ) single point of a molecule in the DFT code, with a search for lower electronic states (2 atoms): 30 s on 8 vCPUs (Intel Xeon).", "ωB97M-V single point of a molecule in the DFT code, with a search for lower electronic states (2 atoms): 94 s on 8 vCPUs (Intel Xeon).", "HSE06-D3(BJ) single point, with a search for lower electronic states (105 atoms): 17 s on one H200.", "ωB97M-V single point, with a search for lower electronic states (105 atoms): 24 s on one H200.", "rev-vdW-DF2 single points on 4 structures in the DFT code, with a search for lower electronic states (127 atoms): 353 s on 16 vCPUs (Intel Xeon).", "optB88-vdW single points on 4 structures in the DFT code, with a search for lower electronic states (127 atoms): 429 s on 16 vCPUs (Intel Xeon).", "HSE06-D3(BJ) single points on 4 structures in the DFT code, with a search for lower electronic states (127 atoms): 1,670 s on 16 vCPUs (Intel Xeon).", "ωB97M-V single points on 4 structures in the DFT code, with a search for lower electronic states (127 atoms): 3,630 s on 16 vCPUs (Intel Xeon).", "r²SCAN+rVV10 force constants by finite differences in the DFT code, 10 runs (105 to 127 atoms): 179 to 1,522 s each on 16 vCPUs (AMD EPYC, Intel Xeon).", "r²SCAN+rVV10 force constants by finite differences in the DFT code, 2 runs (2 to 22 atoms): 21 to 906 s each on 8 vCPUs (AMD EPYC).", "r²SCAN+rVV10 search for saddles and their ends in the DFT code, with the learned potential PET-MAD choosing the steps, 2 runs (127 atoms): 964 to 2,829 s each on 16 vCPUs (AMD EPYC, Intel Xeon)."]}